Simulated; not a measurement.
{"formula": "C6H24Cl6N3Sb", "space_group": "P-1", "property": "refractive index and optical absorption", "method": {"name": "r²SCAN+rVV10 by independent particles, moved to HSE06's gap, without excitons, local fields, phonons or spin–orbit coupling", "program": "dft", "known_error": "In our tests on three crystals of molecules or rare-gas atoms the refractive index was 6 to 9% too high, partly because their relaxed cells are denser than the measured ones."}, "notes": ["If p, d or f levels of Sb form a band edge, spin–orbit coupling mixes them, which can brighten a weak or forbidden transition, though not one that parity forbids, and can shrink the spread between polarisations.", "The onsets rest on HSE06's gap, which is too narrow in such crystals, and leave out excitons, which lower a real edge and so take back much of that error, or reverse it. In our two tests, that gap lay 0.3 and 0.4 eV above the measured edge of absorption.", "Coordinates of k are in the reciprocal axes of the conventional cell.", "The remaining notes are on the crystal's structure and ground state.", "In a crystal of molecules, the gap in r²SCAN+rVV10 was typically 35 to 45% narrower than by G₀W₀ in our tests."], "caution": "Some of these results are doubtful; see the notes after them.", "structure": {"cell": {"a": 9.456, "b": 9.834, "c": 10.833, "alpha": 66.04, "beta": 77.92, "gamma": 77.37}, "sites": [["N", "2i", 0.0494, 0.4227, 0.3526], ["N", "2i", 0.3184, 0.0375, 0.6982], ["N", "2i", 0.4469, 0.5807, 0.6485], ["H", "2i", -0.0034, 0.6618, 0.6502], ["H", "2i", 0.0435, 0.4798, 0.8954], ["H", "2i", 0.0376, 0.509, 0.6157], ["H", "2i", 0.0713, 0.6596, 0.0176], ["H", "2i", 0.0623, 0.3241, 0.847], ["H", "2i", 0.1197, 0.3768, 0.425], ["H", "2i", 0.1828, 0.5842, 0.232], ["H", "2i", 0.1718, 0.0414, 0.8702], ["H", "2i", 0.2046, 0.4269, 0.1841], ["H", "2i", 0.2549, 0.9774, 0.679], ["H", "2i", 0.3082, 0.7756, 0.9212], ["H", "2i", 0.276, 0.5453, 0.8929], ["H", "2i", 0.2945, 0.1495, 0.637], ["H", "2i", 0.326, 0.8501, 0.0405], ["H", "2i", 0.3136, 0.3711, 0.8721], ["H", "2i", 0.3395, 0.1035, 0.8528], ["H", "2i", 0.3713, 0.6755, 0.6419], ["H", "2i", 0.3957, 0.5135, 0.6239], ["H", "2i", 0.3948, 0.3928, 0.9937], ["H", "2i", 0.4256, 0.5928, 0.2159], ["H", "2i", 0.4262, 1.0007, 0.6699], ["H", "2i", 0.4721, 0.8434, 0.9093], ["H", "2i", 0.4598, 0.4183, 0.1946], ["H", "2i", 0.4632, 0.39, 0.4243], ["Sb", "2i", 0.1725, 0.9854, 0.3533], ["C", "2i", 0.0161, 0.5958, 0.1173], ["C", "2i", 0.1254, 0.509, 0.2162], ["C", "2i", 0.2899, 0.0179, 0.8447], ["C", "2i", 0.3533, 0.8617, 0.9341], ["C", "2i", 0.361, 0.4504, 0.8924], ["C", "2i", 0.491, 0.5021, 0.7875], ["Cl", "2i", 0.0289, 0.8102, 0.3318], ["Cl", "2i", 0.1431, 0.8029, 0.6681], ["Cl", "2i", 0.2007, 0.1277, 0.1107], ["Cl", "2i", 0.2612, 0.4036, 0.5648], ["Cl", "2i", 0.3613, 0.1535, 0.3692], ["Cl", "2i", 0.3913, 0.8066, 0.3364]], "relaxed_in": "r²SCAN+rVV10", "starting_structure": "a calculated one from the Materials Project"}, "values": {"refractive_index_at_long_wavelengths": 1.71, "electronic_permittivity": 2.93, "refractive_index_at_589_nm": 1.75, "refractive_index_at_589_nm_by_polarisation": {"at 30° from c": 1.72, "at 51° from b": 1.74, "at 26° from a": 1.78}, "birefringence_at_long_wavelengths": 0.059, "birefringence_at_589_nm": 0.07, "abbe_number": 28, "onset_of_direct_absorption_at_1_per_μm_eV": 4.71, "onset_above_band_gap_eV": 0.11, "onset_of_direct_absorption_at_10_per_μm_eV": 4.76, "direct_absorption_at_589_nm_per_μm": 0, "efficiency_of_an_ideal_solar_cell_0.5_μm_thick_by_direct_absorption_percent": 0.0}, "ground_state": {"method": "r²SCAN+rVV10", "program": "dft", "energy_above_hull_meV_per_atom": 38, "magnetic_order": "none"}, "notes_on_the_results": {"notes": ["Every transition is moved up by 0.65 eV, which makes the least direct gap 4.60 eV, as in HSE06. That is also its band gap.", "The transition across r²SCAN+rVV10's least direct gap, at the zone-boundary point k = (0.5, 0, 0.5), is forbidden or nearly so: its Kane energy 2|p|²/m is under 0.01 eV. The first transition at that point whose mean Kane energy is 1 eV or more lies 0.25 eV higher.", "Some polarisation reaches 1 per μm at 4.69 eV, and at 4.84 eV all of them do, a spread of 0.15 eV. The first polarisation lies at 31° from a and the last at 37° from c, 80° apart.", "Up to 12 eV, the mean ε₂, smoothed by 0.1 eV, has peaks of 1.4 at 4.9 eV, 3.2 at 5.6 eV, 2.1 at 6.3 eV and 2.2 at 6.7 eV.", "Spin–orbit coupling, which is left out, narrows the least direct gap by 0.10 eV, and may move the onsets by as much."]}, "run_times": {"this_property": ["HSE06 single point with band energies (80 atoms, 8 k-points, bands at 5 k-points): 70 s on 32 vCPUs (Intel Xeon).", "r²SCAN+rVV10 single point with independent-particle optics (80 atoms, 3×3×3 k-mesh, 326 bands, k·p interpolation between the k-points): 75 s on 16 vCPUs (Intel Xeon).", "r²SCAN+rVV10 single point with independent-particle optics (80 atoms, 3×3×3 k-mesh, 1 k-point for the optics, 125 empty bands): 30 s on 16 vCPUs (AMD EPYC).", "Together these used 65 vCPU-minutes."]}}